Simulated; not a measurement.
{"formula": "Ca3MgO4", "space_group": "Cmmm", "property": "point defect", "of": {"defect": "Ca vacancy", "site": ["Ca", "2a", 0, 0, 0]}, "method": {"name": "r²SCAN supercell at one k-point, searched from several starting structures in PBEsol, corrected for its size, and set against HSE06's band edges", "program": "VASP 6.6.1, with our DFT code for the band edges and the permittivity, and pydefect 0.10.1 for the correction", "known_error": "This sort of defect wasn't checked systematically, but donors' levels deeper than 0.1 eV were 0.4 eV from measured ones on average, and anion vacancies' 0.6 eV, and localised holes were up to 0.8 eV too deep; formation energies were 0.5 eV off for Schottky and Frenkel pairs, nearly all in halides, and a like calculation of neutral oxygen vacancies was 0.8 eV off."}, "notes": ["At a charge of 0 or above, the vacancy's holes can bond the anions around it in many ways. So further starting structures brought those anions together, or moved one towards the empty site. The most promising new structures, if any, were also relaxed in r²SCAN, and count where it finds them clearly lower. A still lower one isn't ruled out.", "The remaining notes are on the crystal's structure and ground state.", "The gap in r²SCAN is typically 20 to 30% too narrow, by our tests."], "caution": "Some of these results are doubtful; see the notes after them.", "structure": {"cell": {"a": 6.602, "b": 9.329, "c": 3.302}, "sites": [["Ca", "2a", 0, 0, 0], ["Ca", "4f", 0.25, 0.25, 0.5], ["Mg", "2b", 0.5, 0, 0], ["O", "4h", 0.2641, 0, 0.5], ["O", "4i", 0, 0.2577, 0]], "relaxed_in": "r²SCAN", "starting_structure": "a calculated one from the Alexandria database"}, "values": {"host_band_gap_eV": 5.61, "stable_charges": [2, -1, -2], "further_charges_may_be_stable": true, "transition_levels": [{"charges": "+2/-1", "above_valence_band_eV": null, "below_conduction_band_eV": null}, {"charges": "-1/-2", "above_valence_band_eV": 1.17, "below_conduction_band_eV": 4.45, "kind": "hole localised at the defect"}], "formation_energy_with_fermi_level_at_valence_band_top_eV": {"+2": 2.12, "+1": 2.58, "0": 3.38, "-1": 3.4, "-2": 4.57}, "formation_energy_with_fermi_level_in_mid_gap_eV": -1.04, "growth_for_these_energies": {"favours_the_defect": "most", "chemical_potentials_from_elements_at_0_K_eV": {"Ca": -5.34}, "in_equilibrium_with": ["the phases into which the crystal would decompose, in its place", "O₂ gas at 1000 K and 1 bar", "solid CaO from the Materials Project"]}, "opposite_growth": {"chemical_potentials_from_elements_at_0_K_eV": {"Ca": -0.49}, "in_equilibrium_with": ["the phases into which the crystal would decompose, in its place", "elemental Mg", "solid CaO from the Materials Project", "solid MgO from the Materials Project"], "adds_to_formation_energy_eV": 4.85}, "unpaired_electrons": {"+2": 0, "-1": 1, "-2": 0}, "capture_of_a_carrier": {"charge_before": -1, "captures": "electron", "zero_phonon_line_eV": 4.45, "relaxation_energy_eV": 1.26, "mean_phonon_energy_meV": 52, "huang_rhys_factor": 24.2, "classical_barrier_to_nonradiative_capture_eV": 2.01, "emission_peak_if_radiative_eV": 3.19, "emission_width_at_300_K_eV": 0.69}}, "ground_state": {"method": "r²SCAN", "program": "our DFT code", "energy_above_hull_meV_per_atom": 85, "magnetic_order": "none"}, "notes_on_the_results": {"notes": ["Charges from +2 to −2 were calculated, in a supercell of 72 atoms whose images lie 9.9 Å apart. There, at one mean-value k-point, away from Γ, VASP relaxed 35 defect structures with PBEsol, and then, with r²SCAN, the best at each charge that the defect held. A relaxation stops, often at its first step in the second functional, once it is predicted to gain under 4 meV more in the first or 8 meV in the second, and that gain is counted. One that runs out of steps may have up to 50 meV left. The size correction (after Kumagai and Oba) uses a static permittivity of 16.3 to 19.0 by axis. Of two sites it is on the one that is lowest at a charge of −2, by 1.29 eV in PBEsol. Its other charges were started only there, and on another site its levels may differ.", "Aligned by the mean electrostatic potential, HSE06's valence-band top lies 0.76 eV below r²SCAN's, and its conduction-band bottom 0.38 eV above r²SCAN's, whose gap is 4.47 eV with the supercell's settings. Unless it is said below, a deep level stays put while those edges move, so its depth changes by that edge's shift.", "The level (+2/−1) isn't settled, since if the localised hole comes out too deep, it comes out too near the valence band. The crossing (+2/−2) doesn't depend on that, and lies 0.61 eV above the valence-band top. At the level (−1/−2) the hole is localised on a single O (one with 3 Ca and 2 Mg neighbours). Its energy is taken from the orbital that it empties, in the distorted cell with that orbital filled, since r²SCAN would spread it out, and moves with the valence-band top from r²SCAN to HSE06.", "At a charge of −2, its 6 nearest O (at first 2.40 Å away) move about 0.2 Å outwards. At a charge of +2, one O atom nearby moves 2.0 Å, into the empty site, and then has 2 O at 1.48 Å. At a charge of −1 the defect has the localised hole. 68% of its orbital is on one O, with 21% on another O nearby. The first O's 2 bonds to Mg, of 2.06 to 2.20 Å, change by between −0.04 and +0.09 Å, and its 3 bonds to Ca, of 2.30 to 2.41 Å, lengthen by between 0.09 and 0.35 Å. The O moves 0.23 Å relative to those neighbours.", "At a charge of 0 it or the atoms near it can rearrange, but the best such structure that was found misses being stable by 0.41 eV where it comes nearest: one O atom nearby moves 1.0 Å towards the site, and then has 1 O at 1.55 Å, while one other O atom moves 1.0 Å towards the site.", "These energies put the crystal 85 meV per atom above its competing phases of other formulas, so it is taken as level with them, which narrows the chemical potentials' range or fixes them.", "At a charge of −1 the defect can capture an electron from the conduction-band bottom, which frees 4.45 eV. The atoms then move, by 1.9 amu^½ Å in mass-weighted distance, and give 1.26 eV to phonons, so the emission peaks at 3.19 eV. Of that relaxation, 0.43 eV is the correction for the cell's size, mostly for the ions' polarisation beyond it. The motion and its forces are only those within the cell. By the forces that set off that motion, the phonons' mean energy is 52 meV, and so the Huang–Rhys factor is 24. That makes the band 0.60 eV wide at half its height in the cold, and 0.69 eV at 300 K. The two states' parabolas cross 2.0 eV up, which is the classical barrier to capture without light. Any error in HSE06's gap passes into these energies. Stiff modes rule the phonons' mean energy, so the Huang–Rhys factor is a lower bound. In our tests in GaN, this method's emission peaks were 0.15 to 0.9 eV too low.", "By this method a hole also traps itself in the perfect crystal, by 0.32 eV, so no more than the rest of its depth binds it to the defect.", "These numbers aren't settled, and are only for information. Counted from the valence-band top, the runs put the level (+2/−1) at 0.43 eV.", "O₂ is taken as no richer than at 1000 K and 1 bar, and all else is at 0 K. With the Fermi level less than 3.33 eV below the conduction-band bottom its energy is below zero, so it would form until it had pushed the Fermi level back. No growth is in equilibrium with so unstable a crystal. Its own atoms' chemical potentials are on average 0.08 eV higher than those that are used, and one element's may be many times that, which would shift the formation energies, but not the levels.", "Only the nearest neighbours are listed, so longer bonds may be left out. HSE06 often makes so wide a gap too narrow, by a few tenths of an eV or, in the widest, by over 2 eV, so levels may lie further from one edge or both than is given, and one just inside the true gap may be missed. The edges' error also passes into the formation energies of charged states, and of those with a shallow or localised carrier."]}, "run_times": {"this_property": ["Our DFT code, r²SCAN single point (8 atoms, 96 k-points): 4 s on 4 vCPUs (AMD EPYC).", "Our DFT code, HSE06 single point with band energies (8 atoms, 54 k-points, bands at 1 k-point): 13 s on 16 vCPUs (AMD EPYC).", "Our DFT code, r²SCAN single point with band energies (8 atoms, 225 k-points, bands at 4 k-points): 6 s on 4 vCPUs (AMD EPYC).", "Our DFT code, r²SCAN DFPT Γ-point phonons, permittivity and Born charges with their ground state (8 atoms, 96 k-points, further k-points of its own for the field's response): 14 s on 16 vCPUs (AMD EPYC).", "pydefect, finite-size charge corrections, 38 runs: 2 to 6 s each on 4 vCPUs (AMD EPYC), summing to 92 s.", "Its runs, timed or not, include those on the perfect crystal, and any on an element, but not those behind its hull of competing phases."]}}